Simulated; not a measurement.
{"formula": "Cs2HgPo", "space_group": "Fm-3m", "property": "Bader charges", "method": {"name": "r²SCAN+rVV10, with Bader's analysis of the density", "program": "our DFT code", "known_error": "In our tests on over 100 crystals, our DFT code's and VASP's mean charges of an element differed by 0.01 e in the median, and by about 0.3 e at most, in perchlorates, where our DFT code's match a calculation with all the electrons."}, "notes": ["A Bader charge is not an oxidation state: in a salt it's usually smaller, and in an alloy it also counts how the atoms share the space.", "Our own script averages the atoms' charges, and gives any maximum of the density on a bond between two like atoms of a non-metal or metalloid to those atoms.", "The values leave out spin–orbit coupling.", "The remaining notes are on the crystal's structure and ground state.", "Nearly all the compounds of Po from which the hull is built are copies of like elements' compounds, so a missing competing phase is likelier than usual.", "Without spin–orbit coupling, the gap in r²SCAN+rVV10 of a compound of Pb, Bi or Po can be far wider than the real one, as it is in PbTe and Bi₂Te₃.", "With spin–orbit coupling a gap in r²SCAN+rVV10 is usually too narrow, so it needn't be nearer the real one than the gap without."], "structure": {"cell": {"a": 8.985}, "sites": [["Cs", "8c", 0.25, 0.25, 0.25], ["Hg", "4a", 0, 0, 0], ["Po", "4b", 0.5, 0.5, 0.5]], "relaxed_in": "r²SCAN+rVV10", "starting_structure": "a guess, made by putting other elements into another crystal's structure, with its cell estimated from like compounds, by learned potentials and a fit to DFT's volumes"}, "values": {"mean_charges_e": {"Cs": 0.72, "Hg": -0.16, "Po": -1.27}, "mean_basin_volumes_Å3": {"Cs": 38.9, "Hg": 43.0, "Po": 60.6}}, "ground_state": {"method": "r²SCAN+rVV10", "program": "our DFT code", "energy_above_hull_meV_per_atom": 4, "magnetic_order": "none"}, "run_times": {"this_property": ["Our DFT code, r²SCAN+rVV10 single point with Bader charges (4 atoms, 6×6×6 k-mesh): 6 s on 4 vCPUs (Intel Xeon)."]}}